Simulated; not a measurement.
{"formula": "Cu2Ga2Se3S", "space_group": "C2", "property": "point defect", "of": {"defect": "N on S's site"}, "method": {"name": "HSE06 supercell at one k-point, with the atoms held where r²SCAN left them after a search in PBEsol, and corrected for its size", "program": "VASP 6.6.1, with our DFT code for the band gap and the permittivities, and pydefect 0.10.1 for the correction", "known_error": "Only two deep acceptors' levels were checked, which were 0.06 and 0.13 eV deeper than measured."}, "notes": ["Charges from +1 to −1 were calculated, in a supercell of 48 atoms whose images lie 10.3 Å apart. There, at one mean-value k-point, away from Γ, VASP relaxed eight defect structures with PBEsol, and then, with r²SCAN, the best at each charge that the defect held. A relaxation stops, often at its first step in the second functional, once it is predicted to gain under 4 meV more in the first or 8 meV in the second, and that gain is counted. One that runs out of steps may have up to 50 meV left. The size correction (after Kumagai and Oba) uses a static permittivity of 11.0 to 11.8 by axis.", "Only the nearest neighbours are listed, so longer bonds may be left out.", "The remaining notes are on the crystal's structure and ground state.", "r²SCAN puts Cu's and Ag's filled d levels too high, so such a compound's gap is typically 0.6 to 1.1 eV too narrow, and can close."], "caution": "Some of these results are doubtful; see the notes after them.", "structure": {"cell": {"a": 12.236, "b": 5.542, "c": 5.526, "beta": 116.53}, "sites": [["Cu", "4c", 0.1177, 0, 0.8518], ["Ga", "4c", 0.1232, 0.4804, 0.3787], ["Se", "2a", 0, 0.7396, 0], ["Se", "4c", 0.2502, 0.735, 0.7568], ["S", "2b", 0, 0.2409, 0.5]], "relaxed_in": "r²SCAN", "starting_structure": "a calculated one from the Open Quantum Materials Database"}, "values": {"host_band_gap_eV": 1.54, "stable_charges": [0, -1], "transition_levels": [{"charges": "0/-1", "above_valence_band_eV": null, "below_conduction_band_eV": null}]}, "ground_state": {"method": "r²SCAN", "program": "our DFT code", "energy_above_hull_meV_per_atom": 4, "magnetic_order": "none"}, "notes_on_the_results": {"notes": ["VASP then ran HSE06 on two of the defect's structures and on the perfect cell, with the atoms held. Those are the states that were stable in r²SCAN or might become so, and the hybrid hasn't tested any other charge. The valence-band top is the perfect cell's highest level, moved by r²SCAN's step from its k-point to the true top, and the gap of 1.5 eV is HSE06's by our DFT code.", "A carrier that is widely spread in r²SCAN isn't shown to be localised in the hybrid. In so small a cell its exchange with itself and the size correction then make its level too deep, so that isn't settled. In our tests such acceptors came out 0.15 to 0.35 eV deeper than measured.", "As the Fermi level rises through the gap, the defect's charge goes from 0 to −1. (0/−1) isn't settled, and came out 0.15 eV above the valence-band top and 1.39 eV below the conduction-band bottom. No positive state was found to be stable in the gap.", "Counting from the valence-band top, the study from r²SCAN's energies, in the same gap, has (0/−1) shallow, about 0.048 eV from the valence-band top by a hydrogen-like model.", "At a charge of −1, it has 2 Ga at 1.90 Å and 2 Cu at 1.97 Å, where S had 2 Cu at 2.27 Å and 2 Ga at 2.32 Å. At a charge of 0, with one unpaired electron and 69% of the atoms' spin on two Cu and one N, it has 2 Ga at 1.91 Å and 2 Cu at 1.97 Å, where S had 2 Cu at 2.27 Å and 2 Ga at 2.32 Å."]}, "run_times": {"this_property": ["Our DFT code, r²SCAN single point (8 atoms, 60 k-points): 14 s on 4 vCPUs (AMD EPYC).", "Our DFT code, HSE06 single point (8 atoms, 5×5×5 k-mesh): 1.7 min on 16 vCPUs (AMD EPYC).", "Our DFT code, r²SCAN single point with band energies (8 atoms, 135 k-points, bands at 4 k-points): 16 s on 4 vCPUs (AMD EPYC).", "Our DFT code, r²SCAN DFPT Γ-point phonons, permittivity and Born charges with their ground state (8 atoms, 245 k-points, further k-points of its own for the field's response): 2.4 min on 16 vCPUs (AMD EPYC).", "pydefect, finite-size charge corrections, 8 runs: 2 to 3 s each on 4 vCPUs (AMD EPYC), summing to 18 s.", "Its runs, timed or not, include those on the perfect crystal, and the semilocal search for the defect's structures."]}}